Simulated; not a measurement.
{"formula": "Fe2B", "space_group": "I4/mcm", "property": "relaxed structure and ground state", "method": {"name": "BEEF-vdW", "program": "VASP 6.6.1", "in_general": "The crystal is relaxed with density functional theory in VASP, a plane-wave PAW code, using BEEF-vdW, a nonlocal van der Waals functional that was trained on molecules, solids and surfaces, with spin. DFT starts from a learned potential's guess (PET-MAD or PET-OMat) where that lies near the starting structure, and from the starting structure too where the guess goes far. A few collinear magnetic orders are tried wherever a moment survives, and the relaxation keeps the starting symmetry unless such an order lowers it. All this is at 0 K, for perfectly ordered crystals, without zero-point energy, spin–orbit coupling or a Hubbard U. VASP gives the energies, forces and stresses, and our own optimiser moves the atoms and the cell, with the stress corrected for the finite cutoff."}, "structure": {"cell": {"a": 5.082, "c": 4.258}, "sites": [["Fe", "8h", 0.1671, 0.6671, 0], ["B", "4a", 0, 0, 0.25]], "relaxed_in": "BEEF-vdW", "starting_structure": "a measured one from the Crystallography Open Database", "before_relaxation": {"space_group": "I4/mcm", "cell": {"a": 5.109, "c": 4.249}, "sites": [["Fe", "8h", 0.1661, 0.6661, 0], ["B", "4a", 0, 0, 0.25]]}}, "values": {"volume_Å3_per_atom": 9.16, "density_g_per_cm3": 7.4, "formation_energy_eV_per_atom": -0.278, "band_gap_eV": 0.0, "magnetic_order": "ferromagnetic", "net_spin_moment_μB_per_formula_unit": 4.04, "largest_atomic_spin_moment_μB": 2.1}, "measured": ["Measured at an unlisted temperature: a = 5.109 Å and c = 4.249 Å (Anisotropy in single-crystal refractory compounds, Proceedings of an international symposium 1, 3, 1968; COD 1511153). The relaxed volume is 0.8% smaller. In the measured cell, the relaxed fractional coordinates put every atom within 0.01 Å of its measured place."], "notes_on_the_results": {"notes": ["Relaxed Fe₂B: space group I4/mcm, 6 atoms in the primitive cell, 9.16 Å³ per atom, 7.40 g/cm³", "Neighbours: Fe has 4 B at 2.17 Å and 11 Fe at 2.40 to 2.72 Å. B has 2 B at 2.13 Å and 8 Fe at 2.17 Å.", "Formation energy: −0.278 eV per atom, from ferromagnetic bcc Fe (space group Im-3m) and α-rhombohedral B (space group R-3m).", "Magnetism: ferromagnetic, with a net moment of 4.04 μB per formula unit (μ₀M = 1.714 T). The moments within atomic spheres, whose radii are about 0.4 of each atom's shortest bond and so grow with it, are Fe 2.10, B −0.14 μB.", "This is the lowest state found from 15 collinear starts. On the structure relaxed from parallel spins, rougher runs with fewer k-points give the states these energies in meV per Fe, by the share of Fe–Fe pairs that are opposed: parallel, 0; none at 2.40 Å, half at 2.44 Å, none at 2.68 Å and half at 2.72 Å, +106; none at 2.40 Å, half at 2.44 Å, half at 2.68 Å and none at 2.72 Å, +129; all at 2.40 Å, none at 2.44 Å, half at 2.68 Å and half at 2.72 Å, +168. With each relaxed and with the full k-points, the best other state of short period lies 119 meV per Fe higher. An order that turns over less often, as with two layers up and two down, or unevenly, as with one spin in four, lies closer to parallel spins, at +106 meV per Fe in the rougher runs, but isn't counted as the best other state. The list leaves out further states, from +168 up.", "Band gap (BEEF-vdW): none, so it is a metal. The density of states at the Fermi level, averaged over about 0.1 eV, is 0.64 per eV per atom. Its spin polarisation is 17%, in favour of the minority spin."]}, "run_times": {"this_calculation": ["VASP, BEEF-vdW single point, 17 runs: from 38 s (6 atoms, 5×5×5 k-mesh, spin-polarised, light settings) to 5.8 min (12 atoms, 500 k-points, spin-polarised) on 16 vCPUs, summing to 47 min.", "VASP, BEEF-vdW single point (24 atoms, 128 k-points, spin-polarised, light settings): 9.3 min on 32 vCPUs (AMD EPYC).", "The learned potential PET-OMat, finite-difference Hessian to precondition DFT's relaxation, 4 runs: from 8 s to 10 s (both of those: 12 atoms) on 4 vCPUs (AMD EPYC), summing to 35 s.", "VASP, BEEF-vdW relaxation, 4 runs (spin-polarised): from 3.5 min (6 atoms, 7×7×7 k-mesh, 4 steps) to 21 min (12 atoms, 500 k-points, 3 steps) on 16 vCPUs, summing to 54 min.", "VASP, BEEF-vdW single point with band energies (6 atoms, 768 k-points, bands at 216 k-points, spin-polarised): 4.6 min on 16 vCPUs (AMD EPYC).", "Together these used 33 vCPU-hours."]}}